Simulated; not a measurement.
{"formula": "Na3Ca3AlP4", "space_group": "P6_3mc", "property": "orbital make-up of the electronic states", "method": {"name": "r²SCAN, with Löwdin's projections of the states", "program": "our DFT code", "known_error": "In our tests on 61 crystals, our DFT code and VASP agreed within 0.05 eV on a centre and 1 point on a share nine times in ten, but another choice of orbitals often changes a share by 10 to 60% of itself, and typically moves a centre by 0.1 eV, or by 0.3 for an early metal's d and 0.7 for a metal's p."}, "notes": ["Our DFT code projects the states on free atoms' orbitals, made orthogonal by Löwdin's method, and our own script averages over energy, so counts and shares are approximate.", "A shell's centre is the mean energy of the middle 80% of its filled states, over all its element's atoms, and its marks are the means around their 10% and 90% points. Its count includes its share of the bonds, so a formally empty shell has one too.", "Energies are from the valence-band top, and states are counted down to −17 eV. A shell may have gaps between its marks, so its centre is a mean and needn't be a level. Weight in a distant band can pull a mark far out, and the centre too.", "The shares of the highest filled and the lowest empty state are means over any states that are degenerate with them. Those within 0.3 eV can differ, since a flatter band nearby can outweigh that state.", "The empty d shell of Ca is projected on for the shares, and not for the counts.", "The d shell of Ca is wide enough to take in part of the neighbours' states, so its weight in the filled states can be too high.", "The remaining notes are on the crystal's structure and ground state.", "The gap in r²SCAN is typically 20 to 30% too narrow, by our tests."], "caution": "Some of these results are doubtful; see the notes after them.", "structure": {"cell": {"a": 9.158, "c": 7.025}, "sites": [["Na", "6c", 0.1357, 0.8643, 0], ["Ca", "6c", 0.474, 0.526, 0.3301], ["Al", "2b", "1/3", "2/3", 0.7096], ["P", "2b", "1/3", "2/3", 0.0546], ["P", "6c", 0.1919, 0.8081, 0.603]], "relaxed_in": "r²SCAN", "starting_structure": "a measured one from the Crystallography Open Database"}, "values": {"filled_shells": {"Al 3p": {"electrons_per_atom": 2.1, "centre_eV": null, "lower_mark_eV": null, "upper_mark_eV": -1.8}, "P 3p": {"electrons_per_atom": 4.7, "centre_eV": -1.5, "lower_mark_eV": -3.2, "upper_mark_eV": -0.5}}, "shares_within_0.3_eV_of_the_valence_band_top_percent": {"P 3p": 89, "Ca 3d": 7, "the rest": 4}, "shares_within_0.3_eV_of_the_conduction_band_bottom_percent": {"Ca 3d": 36, "P 3p": 6, "Al 3p": 3, "the rest": 55}, "shares_of_the_highest_filled_state_percent": {"P 3p": 93, "Ca 3d": 4, "the rest": 3}, "shares_of_the_lowest_empty_state_percent": {"Ca 3d": 31, "Al 3p": 3, "P 3p": 3, "the rest": 63}}, "ground_state": {"method": "r²SCAN", "program": "our DFT code", "energy_above_hull_meV_per_atom": 0, "magnetic_order": "none"}, "notes_on_the_results": {"notes": ["Part of Al 3p lies far down, among the s bands, which pull its lower mark down to −9.1 eV, and can pull its centre too, which comes out at −5.03 eV, so neither is given as a value.", "The rest of the states lies in shells that aren't named, such as most elements' outer s, or in no orbital, as between the atoms. At the conduction-band bottom it is so large that the named shells are a poor description. Most metals' empty p shells aren't projected on, so their neighbours' counts and shares take in part of that weight."]}, "run_times": {"this_property": ["Our DFT code, r²SCAN single point with density of states, 2 runs (22 atoms, 4×4×4 k-mesh, 392-point k-mesh for the density of states): 34 to 41 s each on 16 vCPUs (AMD EPYC).", "Of these, the runs added for the analysis of the shells (methods run: r²SCAN) used 11 vCPU-minutes.", "Of these, the runs added for the analysis of the band edges (methods run: r²SCAN) used 9.1 vCPU-minutes.", "A calculation may also rest on runs that weren't added for it."]}}